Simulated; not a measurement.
{"formula": "Mn2O3", "space_group": "R-3", "property": "effective masses", "method": {"name": "r²SCAN+U without spin–orbit coupling or phonons, as the bare bands' conductivity masses, averaged over each edge's carriers at 300 K", "program": "The DFT code and BoltzTraP2 26.3.1"}, "notes": ["A carrier's mass is the harmonic mean over directions.", "The distance to the next band is the least at one k-point, among the states within 0.1 eV of the edge.", "The moments are held in their order, which a real crystal may have lost at 300 K. Another order, even of nearly the same energy, can halve or double a heavy mass.", "These masses can depend strongly on the U, and with the same U two codes differed by a quarter in one of our tests. Real carriers in such a crystal may hop as small polarons, which are left out.", "The remaining notes are on the crystal's structure and ground state.", "A crystal with this formula and space group has been made, but this one began from another, predicted structure, and needn't have the same arrangement of atoms.", "In our tests on oxides, the gap in r²SCAN with a U missed measured ones by 0.5 eV on average, and was about as often too wide as too narrow.", "r²SCAN+U can choose the wrong magnetic order, or give one to a crystal that really has none."], "caution": "Some of these results are doubtful; see the notes after them.", "values": {"electron_mass_mₑ": 4.1, "electron_masses_by_direction_mₑ": {"in the ab plane": 2.9, "along c": 17}, "electron_density_of_states_mass_mₑ": 8.0, "effective_density_of_conduction_states_at_300_K_per_cm3": 5.6e+20, "distance_to_the_next_conduction_band_of_its_spin_eV": 0.05, "hole_mass_mₑ": 3.9, "hole_masses_by_direction_mₑ": {"in the ab plane": 2.8, "along c": 22}, "hole_density_of_states_mass_mₑ": 9.2, "effective_density_of_valence_states_at_300_K_per_cm3": 7e+20, "distance_to_the_next_valence_band_of_its_spin_eV": 0.04}, "structure": {"cell": {"a": 5.006, "c": 14.191}, "sites": [["Mn", "6c", 0, 0, 0.1372], ["Mn", "6c", 0, 0, 0.3403], ["O", "18f", 0.0136, 0.3801, 0.9244]], "relaxed_in": "r²SCAN+U (U = 1.7 eV on Mn)", "starting_structure": "a calculated one from the Open Quantum Materials Database"}, "ground_state": {"method": "r²SCAN+U", "program": "dft", "energy_above_hull_meV_per_atom": 29, "magnetic_order": "antiferromagnetic"}, "notes_on_the_results": {"notes": ["The magnetic cell is twice as large as the crystal's primitive cell. That folds the bands, so the next band can be the same one, brought from another wavevector.", "The remaining notes are on the crystal's structure and ground state.", "The crystal lies 29 meV per atom above another structure of this formula, a measured one (COD 9007520) in space group Pbca."], "on_the_method": {"known_error": "We have no test on magnets or on bands as narrow as its electrons' and holes', whose masses depend strongly on the functional and the U, and whose real carriers often hop as small polarons."}}, "run_times": {"this_property": ["r²SCAN+U single point with band energies, 5 runs (20 atoms, 256 k-points, spin-polarised): from 10 s (bands at 46 k-points) to 50 s (bands at 320 k-points) on 16 vCPUs (AMD EPYC), summing to 2.3 min.", "BoltzTraP2, band interpolation and Boltzmann transport (20 atoms, 14 bands, 348 irreducible k-points): 11 s on 4 vCPUs (AMD EPYC).", "Together these used 38 vCPU-minutes."]}}